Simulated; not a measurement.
{"formula": "KN3", "space_group": "I4/mcm", "property": "relaxed structure and ground state", "method": {"name": "r²SCAN+rVV10", "program": "dft", "in_general": "The crystal is relaxed with density functional theory in a plane-wave PAW code, using r²SCAN+rVV10, with spin. That is r²SCAN, a meta-GGA functional, with the nonlocal rVV10 term for dispersion forces. DFT starts from a learned potential's guess (PET-MAD or PET-OMat) where that lies near the starting structure, and from the starting structure too where the guess goes far. A few collinear magnetic orders are tried wherever a moment survives, and the relaxation keeps the starting symmetry unless such an order lowers it. All this is at 0 K, for perfectly ordered crystals, without zero-point energy, spin–orbit coupling or a Hubbard U.", "caveats": ["r²SCAN makes azides too stable beside N₂. In our tests without dispersion, 11 metal azides all came out below their measured formation enthalpies (Gray and Waddington, 1956, Proc. R. Soc. Lond. A 235, 106), by 0.5 to 1.1 eV for each N₃ group. So an azide can seem stable though the real one would release energy by giving off N₂."]}, "notes": ["r²SCAN makes azides too stable beside N₂. In our tests without dispersion, 11 metal azides all came out below their measured formation enthalpies (Gray and Waddington, 1956, Proc. R. Soc. Lond. A 235, 106), by 0.5 to 1.1 eV for each N₃ group. So an azide can seem stable though the real one would release energy by giving off N₂."], "values": {"volume_Å3_per_atom": 15.78, "density_g_per_cm3": 2.13, "formation_energy_eV_per_atom": -0.246, "cohesive_energy_eV_per_atom": 4.07, "band_gap_eV": 4.67, "least_direct_gap_eV": 4.67, "magnetic_order": "none"}, "structure": {"cell": {"a": 6.054, "c": 6.889}, "sites": [["K", "4a", 0, 0, 0.25], ["N", "4d", 0, 0.5, 0], ["N", "8h", 0.1374, 0.6374, 0]], "relaxed_in": "r²SCAN+rVV10", "starting_structure": "a measured one from the Crystallography Open Database", "before_relaxation": {"space_group": "I4/mcm", "cell": {"a": 6.094, "c": 7.056}, "sites": [["K", "4a", 0, 0, 0.25], ["N", "4d", 0, 0.5, 0], ["N", "8h", 0.133, 0.633, 0]]}}, "measured": ["Measured at an unlisted temperature: a = 6.094 Å and c = 7.056 Å (Frevel, Journal of the American Chemical Society, 1936; COD 1010391). Cells that old were often given in kX units, and so may be 0.2% too short. The relaxed volume is 3.6% smaller. In the measured cell, the relaxed fractional coordinates put every atom within 0.04 Å of its measured place."], "notes_on_the_results": {"notes": ["Relaxed KN₃: space group I4/mcm, 8 atoms in the primitive cell, 15.78 Å³ per atom, 2.13 g/cm³", "Neighbours: K has 8 N at 2.91 Å [KN₈ square antiprism; 8 more N at 3.48 Å]. N1 has 2 N at 1.18 Å (180° apart). N2 has 1 N at 1.18 Å and 4 K at 2.91 Å. The shortest K–K distance is 3.44 Å.", "Formation energy: −0.246 eV per atom, from bcc K (space group Im-3m) and N₂ molecules.", "Magnetism: no moments survive from a start with parallel spins.", "Band gap (r²SCAN+rVV10): 4.67 eV, direct, at the zone-boundary point k = (0, 0, 1). Here k is in the reciprocal axes of the conventional cell."]}, "run_times": {"this_calculation": ["r²SCAN+rVV10 single point, 2 runs (8 atoms): 4 s (7×7×7 k-mesh) and 9 s (4×4×4 k-mesh, spin-polarised) on 4 vCPUs (AMD EPYC).", "r²SCAN+rVV10 relaxation (8 atoms, 4×4×4 k-mesh, 5 steps): 21 s on 4 vCPUs (Intel Xeon).", "r²SCAN+rVV10 single point with band energies, 2 runs (8 atoms, 72 k-points): 4 s (bands at 8 k-points) and 5 s (bands at 62 k-points) on 4 vCPUs (AMD EPYC).", "Together these used 2.9 vCPU-minutes."]}}